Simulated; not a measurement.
{"formula": "GdPt2In", "space_group": "P6_3/mmc", "property": "electric field gradients and quadrupole couplings", "method": {"name": "r²SCAN", "program": "dft", "known_error": "These runs use the DFT code's usual PAW data, as the ground state did."}, "notes": ["The gradients are for atoms at rest. Vzz is the tensor's principal value of largest size. A coupling is the size of eQVzz/h, for the isotope's tabulated quadrupole moment Q (Stone, IAEA, INDC(NDS)-0833, 2021).", "Spin–orbit coupling is left out, which can move the gradients at and beside Gd, Pt and In. In our tests it moved some heavy elements' by next to nothing, and Bi's in Bi₂Se₃ by over half.", "The gradient at Gd is less sure than the known error says: in our tests on three metals, Gd's was 0.4 to 1.6 times the measured one.", "We haven't compared a gradient at Pt with measurement, so the known error doesn't cover it.", "The gradients are those of the magnetic state, whose order, uneven filling of the orbitals or slight distortion can give a site a gradient or an asymmetry that the structure's symmetry forbids. Where it makes a site's atoms differ, the largest is given. An NQR line leaves out the hyperfine field of that order, which would split it.", "The remaining notes are on the crystal's structure and ground state.", "r²SCAN can choose the wrong magnetic order in a metal."], "caution": "Some of these results are doubtful; see the notes after them.", "values": {"sites": {"Gd": {"Vzz_1e21_V_per_m2": -8.3, "asymmetry": 0.0, "isotope": "155Gd", "quadrupole_coupling_size_MHz": 255, "highest_NQR_line_MHz": 128}, "Pt": {"Vzz_1e21_V_per_m2": -11.5, "asymmetry": 0.0, "Vzz_axis": "along c (towards a neighbouring Pt)"}, "In": {"Vzz_1e21_V_per_m2": 15.5, "asymmetry": 0.0, "isotope": "115In", "quadrupole_coupling_size_MHz": 290, "highest_NQR_line_MHz": 48.4}}}, "structure": {"cell": {"a": 4.564, "c": 9.092}, "sites": [["Gd", "2c", "1/3", "2/3", 0.25], ["Pt", "4f", "1/3", "2/3", 0.5899], ["In", "2a", 0, 0, 0]], "relaxed_in": "r²SCAN", "starting_structure": "a calculated one from the Materials Project"}, "ground_state": {"method": "r²SCAN", "program": "dft", "energy_above_hull_meV_per_atom": 0, "magnetic_order": "ferromagnetic", "kind_of_order_is_decided_in_this_method": false}, "notes_on_the_results": {"notes": ["By Löwdin's projections in the DFT code, Pt's d orbitals hold 9.07 electrons, and dxy + dx²−y² − (dxz + dyz)/2 − dz² is −0.06, with z along the axis of Vzz. These counts move charge from anions to cations, so they compare only between sites with like neighbours, and to about 0.03 electron. A positive imbalance makes Vzz more positive, but uneven p orbitals, which aren't counted, often outweigh it.", "The gradient at Pt is what is left of large parts that cancel.", "At Gd and In, a coarser mesh of k-points may change the gradient by up to a quarter, or by 0.04 × 10²¹ V/m² where it is small.", "The remaining notes are on the crystal's structure and ground state.", "The magnetic order is undecided, since the lowest states are too close to rank with confidence."]}, "run_times": {"this_property": ["r²SCAN single point with electric field gradients (8 atoms, 2,916 k-points, spin-polarised): 78 s on 16 vCPUs (Intel Xeon).", "r²SCAN single point with electric field gradients on a coarser k-mesh as a check (8 atoms, 1,372 k-points, spin-polarised): 1.9 min on 4 vCPUs (Intel Xeon).", "r²SCAN single point (8 atoms, 726 k-points, spin-polarised): 92 s on 4 vCPUs (AMD EPYC).", "Together these used 34 vCPU-minutes."]}}